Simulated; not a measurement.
{"formula": "Ga2AlN3", "space_group": "Imm2", "property": "infrared spectrum", "method": {"name": "r²SCAN, from the harmonic vibrations at Γ and the Born charges", "program": "dft", "known_error": "In our tests of r²SCAN on 200 measured infrared and Raman lines of 41 crystals, half of the frequencies were within 1.6% and nine in ten within 7%, soft ones worst, but no intensity was compared with a measurement."}, "notes": ["By symmetry, the optical modes are 2A2, seen in Raman spectra alone; and 5A1 + 3B1 + 5B2, seen in both Raman and infrared spectra.", "Only a few kinds of bond are examined in naming a mode's motion, so it may also stretch others.", "The lines are at their harmonic, transverse frequencies. Stability away from Γ wasn't calculated. Intensities are areas, averaged over directions and for a mole of the formula as it's written. A relative one has the largest as 100, and is null where symmetry forbids the line. Brackets give the direction of the field that is absorbed. Only the main shares of the kinetic energy are given.", "The remaining notes are on the crystal's structure and ground state.", "The gap in r²SCAN is typically 20 to 30% too narrow, by our tests."], "caution": "Some of these results are doubtful; see the notes after them.", "structure": {"cell": {"a": 3.151, "b": 9.453, "c": 4.451}, "sites": [["Ga", "4d", 0, 0.3341, 0], ["Al", "2a", 0, 0, 0.0011], ["N", "2b", 0, 0.5, 0.7377], ["N", "4d", 0, 0.1627, 0.7565]], "relaxed_in": "r²SCAN", "starting_structure": "a calculated one from the Alexandria database"}, "values": {"infrared_active_lines": 13, "strongest_line_cm-1": 593, "its_intensity_km_per_mol": 1598, "total_intensity_km_per_mol": 5590, "highest_polar_longitudinal_frequency_cm-1": 815, "lines": [{"frequency_cm-1": 180, "symmetry": "A2", "relative_intensity": null, "raman_active": true, "kinetic_energy": "Ga 92%"}, {"frequency_cm-1": 254, "symmetry": "B1 (∥ a)", "relative_intensity": 0, "raman_active": true, "kinetic_energy": "Al 57%, N 22%, Ga 21%"}, {"frequency_cm-1": 266, "symmetry": "A1 (∥ c)", "relative_intensity": 0, "raman_active": true, "kinetic_energy": "Ga 94%"}, {"frequency_cm-1": 274, "symmetry": "B2 (∥ b)", "relative_intensity": 0, "raman_active": true, "kinetic_energy": "Ga 93%"}, {"frequency_cm-1": 390, "symmetry": "B2 (∥ b)", "relative_intensity": 7, "raman_active": true, "kinetic_energy": "Al 50%, Ga 33%, N 17%"}, {"frequency_cm-1": 400, "symmetry": "A1 (∥ c)", "relative_intensity": 5, "raman_active": true, "kinetic_energy": "Al 51%, Ga 31%, N 17%"}, {"frequency_cm-1": 564, "symmetry": "B1 (∥ a)", "relative_intensity": 80, "raman_active": true, "kinetic_energy": "N 86%", "motion": "stretches Ga–N"}, {"frequency_cm-1": 591, "symmetry": "A2", "relative_intensity": null, "raman_active": true, "kinetic_energy": "N 92%", "motion": "stretches Ga–N"}, {"frequency_cm-1": 593, "symmetry": "A1 (∥ c)", "relative_intensity": 100, "raman_active": true, "kinetic_energy": "N 74%, Al 20%", "motion": "stretches Ga–N"}, {"frequency_cm-1": 597, "symmetry": "B2 (∥ b)", "relative_intensity": 94, "raman_active": true, "kinetic_energy": "N 74%, Al 21%", "motion": "stretches Ga–N"}, {"frequency_cm-1": 641, "symmetry": "B2 (∥ b)", "relative_intensity": 2, "raman_active": true, "kinetic_energy": "N 97%", "motion": "stretches Ga–N"}, {"frequency_cm-1": 666, "symmetry": "B1 (∥ a)", "relative_intensity": 35, "raman_active": true, "kinetic_energy": "N 72%, Al 28%", "motion": "stretches Al–N"}, {"frequency_cm-1": 673, "symmetry": "A1 (∥ c)", "relative_intensity": 0, "raman_active": true, "kinetic_energy": "N 99%"}, {"frequency_cm-1": 711, "symmetry": "A1 (∥ c)", "relative_intensity": 12, "raman_active": true, "kinetic_energy": "N 87%", "motion": "stretches Al–N and Ga–N"}, {"frequency_cm-1": 714, "symmetry": "B2 (∥ b)", "relative_intensity": 13, "raman_active": true, "kinetic_energy": "N 88%", "motion": "stretches Al–N"}]}, "ground_state": {"method": "r²SCAN", "program": "dft", "energy_above_hull_meV_per_atom": 13, "magnetic_order": "none"}, "notes_on_the_results": {"notes": ["The second strongest line, at 597 cm⁻¹, is 94% as strong as the strongest, so a small error could make them change places.", "The Born charges, as means over directions and each element's atoms, are 2.63 for Ga, 2.59 for Al and −2.61 for N."]}, "run_times": {"this_property": ["r²SCAN DFPT Γ-point phonons, permittivity and Born charges with their ground state (6 atoms, 240 k-points, further k-points of its own for the field's response): 40 s on 4 vCPUs (Intel Xeon 6975P-C)."]}}